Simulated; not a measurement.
{"formula": "Ir5Pt", "space_group": "P4/mmm", "property": "plasma frequency and Fermi velocity", "method": {"name": "r²SCAN", "program": "The DFT code and BoltzTraP2 26.3.1", "known_error": "In our tests on 28 metals, its plasma frequencies missed the measured ones by 13% in the median and were mostly too high, most of all in the magnets Fe and FeSn, at 1.7 and 2.6 times the measured."}, "notes": ["BoltzTraP2 interpolated the bands from 1467 irreducible k-points. The sums over the Fermi surface are at 300 K, without spin–orbit coupling. The plasma frequency is Drude's, unscreened. All electrons are taken to have one mean free path λ, which isn't calculated. Correlations that make electrons heavier are left out."], "values": {"plasma_frequency_eV": 8.33, "rms_fermi_velocity_1e5_m_per_s": 6.09, "resistivity_times_mean_free_path_1e-16_ohm_m2": 4.64, "lowest_plasma_frequency_eV": 7.42, "highest_plasma_frequency_eV": 8.75, "resistivity_times_mean_free_path_along_best_axis_1e-16_ohm_m2": 4.16, "resistivity_times_mean_free_path_along_worst_axis_1e-16_ohm_m2": 6.01}, "structure": {"cell": {"a": 2.727, "c": 11.614}, "sites": [["Ir", "1a", 0, 0, 0], ["Ir", "2g", 0, 0, 0.3269], ["Ir", "2h", 0.5, 0.5, 0.1662], ["Pt", "1d", 0.5, 0.5, 0.5]], "relaxed_in": "r²SCAN", "starting_structure": "a calculated one from the Alexandria database"}, "ground_state": {"method": "r²SCAN", "program": "dft", "energy_above_hull_meV_per_atom": 30, "magnetic_order": "none"}, "notes_on_the_results": {"notes": ["The plasma frequency is 8.75 eV in the ab plane and 7.42 along c, with a root mean square of 8.33. On their own k-mesh, these sums have 1.03 states per eV and atom at the Fermi level.", "The resistivity times λ is 4.16 × 10⁻¹⁶ Ω m² in the ab plane and 6.01 along c, with a harmonic mean of 4.64."]}, "run_times": {"this_property": ["r²SCAN single point with band energies, 5 runs (6 atoms, 512 k-points): from 15 s (bands at 98 k-points) to 24 s (bands at 320 k-points) on 4 vCPUs (AMD EPYC), summing to 1.7 min.", "r²SCAN single point with band energies, 3 runs (6 atoms, 512 k-points): from 9 s (bands at 570 k-points) to 13 s (bands at 734 k-points) on 16 vCPUs (AMD EPYC), summing to 32 s.", "BoltzTraP2, band interpolation and Boltzmann transport, 4 runs (6 atoms, 15 bands): from 12 s (98 irreducible k-points) to 33 s (1,467 irreducible k-points) on 4 vCPUs (AMD EPYC), summing to 81 s.", "Together these used 21 vCPU-minutes."]}}